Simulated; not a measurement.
{"material": "Ti₃Pt on Si(111)", "family": "metallic compounds on silicon and germanium", "design": {"semiconductor": "Si", "face": "(111)", "contact": "Ti3Pt"}, "name": "Ti₃Pt on Si(111)", "semiconductor": "Si", "semiconductor_face": "(111)", "contact": "Ti3Pt", "contact_structure": "relaxed from COD 1523943", "contact_space_group": "Pm-3n", "spin": "none, so any magnetic order is left out", "terminating_element": null, "segregated_element": null, "method": "Periodic cells of alternating semiconductor and contact, each with two interfaces and its own orientation of the contact, which takes the strain. The learned potential PET-MAD chose each cell's endings and arrangement. Our DFT code then relaxed all but the semiconductor's middle in r²SCAN (PAW, 480 eV). A barrier joins r²SCAN's Fermi level to the bulk's HSE06 band edges through the electrostatic potential in that middle, with spin–orbit coupling in the valence edge. It and the interface energy are means of the cell's two interfaces. The interface energy is against the bulk semiconductor and the strained contact, whose strain energy is the learned potential's, at the chemical potentials given, which are in the middle of any range that is left free, and against the pure element for any added atoms. That with no reservoir has each cell at the potentials that favour it least, of those that the two crystals allow. A relaxation has settled once its forces are under 0.12 eV/Å and the next step promises under 0.03 eV, or once they are under 0.35 eV/Å and two steps have gained under 0.03 eV.", "check_against_measurements": {"summary": "This method failed its comparison with measurements on such contacts. Against published barriers of 12 compound contacts on Si and Ge, half of them sputtered nitrides and most with one reading, it was 0.30 eV off (root mean square). The difference between two contacts was 0.36 eV off, which is worse than the 0.26 eV of predicting none, and had the right sign in only 7 of 18 pairs that differ by 0.2 eV or more. Three of the nitrides, including the worst miss, had an amorphous layer at the interface, which the calculation lacks, but it fails without them too. SiGe and interface energies are unchecked. So these values are this method's, and aren't known to be a real contact's.", "properties": {}}, "notes": ["every interface is clean and at 0 K; the search lets the outer 3 to 4 Å of each crystal mix, which for a reactive metal can take up most or all of the contact, as that may be only 11 Å thick", "the search is short and can miss the lowest arrangement, and the barriers have no image lowering or band bending", "the k-mesh is shifted to leave out the zone's centre, so states at a band's very edge aren't sampled; a negative barrier means that the Fermi level lies in the band, and its size is rough", "VASP supplied the band edges' small steps from the k-mesh to the true extrema, and the spin–orbit shift"], "caution": "Some of these results are doubtful; see the notes after them.", "electron_barrier_eV": 0.28, "hole_barrier_eV": 0.84, "hse06_band_gap_eV": 1.12, "interface_energy_J_per_m2": 0.12, "interface_energy_with_no_reservoir_J_per_m2": 0.38, "values_are": "means over the cells", "cells_without_a_result": 0, "barrier_standard_error_eV": 0.14, "barrier_standard_error_is": "from the 0.14 eV by which such a contact's cells usually scatter", "chemical_potentials_against_the_elements_eV": {"Si": 0.0, "Ti": -0.47, "Pt": -1.4}, "cells": [{"contact_face": "(110)", "contact_strains_percent": [2.1, -6.2], "area_angstrom2": 102.5, "formula": "Pt24Si129Ti79", "electron_barrier_eV": 0.28, "hole_barrier_eV": 0.84, "interface_energy_J_per_m2": 0.12, "depth_of_the_deepest_atom_whose_bonding_differs_from_the_bulks_angstrom": 4.0, "k_mesh": [4, 2, 1], "largest_force_eV_per_angstrom": 0.076, "relaxation_settled": true, "thickest_mixed_layer_angstrom": 3.0, "contact_atoms": 103, "contact_atoms_over_3.6_angstrom_from_the_semiconductors": 59, "structure_from_the_learned_potential": {"lattice_angstrom": [[0.0, 6.662, 0.0], [-15.386, 0.0, 0.0], [6.971, -2.034, 39.312]], "species": ["Ti", "Ti", "Ti", "Ti", "Ti", "Ti", "Pt", "Pt", "Pt", "Pt", "Pt", "Pt", "Ti", "Ti", "Ti", "Ti", "Ti", "Ti", "Si", "Ti", "Ti", "Ti", "Ti", "Ti", "Si", "Si", "Si", "Si", "Si", "Si", "Si", "Si", "Si", "Si", "Si", "Si", "Si", "Si", "Si", "Ti", "Ti", "Si", "Si", "Si", "Si", "Si", "Si", "Si", "Si", "Si", "Si", "Si", "Si", "Si", "Si", "Si", "Si", "Si", "Si", "Si", "Si", "Si", "Si", "Si", "Si", "Si", "Si", "Si", "Si", "Si", "Si", "Si", "Si", "Si", "Si", "Si", "Si", "Si", "Si", "Si", "Si", "Si", "Si", "Si", "Si", "Si", "Si", "Si", "Si", "Si", "Si", "Si", "Si", "Si", "Si", "Si", "Si", "Si", "Si", "Si", "Si", "Si", "Si", "Si", "Si", "Si", "Si", "Si", "Si", "Si", "Si", "Si", "Si", "Si", "Si", "Si", "Si", "Si", "Si", "Si", "Si", "Si", "Si", "Si", "Si", "Si", "Si", "Si", "Si", "Si", "Si", "Si", "Si", "Si", "Si", "Si", "Si", "Ti", "Ti", "Si", "Si", "Si", "Si", "Si", "Si", "Si", "Si", "Si", "Si", "Ti", "Si", "Si", "Si", "Si", "Ti", "Ti", "Ti", "Ti", "Ti", "Si", "Ti", "Ti", "Ti", "Si", "Ti", "Si", "Pt", "Pt", "Pt", "Pt", "Pt", "Pt", "Ti", "Ti", "Ti", "Ti", "Ti", "Ti", "Ti", "Ti", "Ti", "Ti", "Ti", "Ti", "Ti", "Ti", "Ti", "Ti", "Ti", "Ti", "Pt", "Pt", "Pt", "Pt", "Pt", "Pt", "Ti", "Ti", "Ti", "Ti", "Ti", "Ti", "Ti", "Ti", "Ti", "Ti", "Ti", "Ti", "Ti", "Ti", "Ti", "Ti", "Ti", "Ti", "Pt", "Pt", "Pt", "Pt", "Pt", "Pt", "Ti", "Ti", "Ti", "Ti", "Ti", "Ti", "Ti", "Ti", "Ti", "Ti", "Ti", "Ti"], "cartesian_positions_angstrom": [[-9.4, 1.693, -15.152], [-4.285, 1.5, -15.17], [-11.978, 0.092, -15.043], [-14.532, 1.695, -15.012], [-6.865, 6.563, -14.988], [-1.628, 6.436, -14.984], [-1.8, 2.313, -14.487], [-14.47, 5.861, -14.36], [-9.347, 5.88, -14.272], [-6.949, 2.417, -14.288], [-4.319, 5.708, -14.291], [-11.921, 2.56, -14.218], [-4.547, 3.162, -13.346], [-9.459, 3.522, -13.221], [-11.808, 5.213, -13.043], [-2.136, 4.331, -13.016], [-14.238, 3.62, -12.902], [-6.863, 4.848, -12.621], [-0.433, 1.638, -12.591], [-2.835, 0.598, -12.534], [-10.133, 0.97, -12.407], [-5.695, 0.775, -12.38], [-13.212, 0.938, -12.349], [-0.351, 5.873, -12.016], [-7.715, 2.287, -11.919], [-4.44, 5.242, -11.889], [-11.71, 2.996, -11.806], [-9.66, 5.286, -11.426], [-3.275, 2.86, -11.116], [-13.422, 5.21, -10.992], [-7.788, 0.025, -10.942], [-0.696, 3.454, -10.926], [-5.683, 3.096, -10.861], [-11.549, 6.586, -10.588], [-2.361, 5.394, -10.564], [-9.664, 2.542, -10.507], [-13.773, 2.694, -10.458], [-4.237, 0.586, -10.4], [-14.634, 0.47, -10.226], [-7.853, 4.234, -10.049], [-1.737, 1.197, -9.965], [-1.924, 3.509, -8.528], [-7.679, 6.666, -8.454], [-5.766, 3.32, -8.395], [-9.651, 3.262, -8.242], [-11.509, 6.644, -8.235], [-13.465, 3.324, -8.216], [-3.831, 0.064, -8.164], [-15.323, 0.044, -8.045], [-3.855, 4.449, -7.508], [-7.686, 4.445, -7.486], [-5.805, 1.129, -7.476], [-9.569, 1.045, -7.467], [-11.542, 4.435, -7.471], [-0.02, 4.435, -7.467], [-1.89, 1.266, -7.424], [-13.384, 1.136, -7.388], [-5.77, 1.11, -5.104], [-7.693, 4.442, -5.104], [-1.923, 1.11, -5.104], [-3.846, 4.442, -5.104], [-13.462, 1.11, -5.104], [0.0, 4.442, -5.104], [-9.616, 1.11, -5.104], [-11.539, 4.442, -5.104], [-3.846, 2.221, -4.318], [-5.77, 5.552, -4.318], [0.0, 2.221, -4.318], [-1.923, 5.552, -4.318], [-11.539, 2.221, -4.318], [-13.462, 5.552, -4.318], [-7.693, 2.221, -4.318], [-9.616, 5.552, -4.318], [-3.846, 2.221, -1.963], [-5.77, 5.552, -1.963], [0.0, 2.221, -1.963], [-1.923, 5.552, -1.963], [-11.539, 2.221, -1.963], [-13.462, 5.552, -1.963], [-7.693, 2.221, -1.963], [-9.616, 5.552, -1.963], [-1.923, 3.331, -1.178], [-3.846, 0.0, -1.178], [-13.462, 3.331, -1.178], [0.0, 6.662, -1.178], [-9.616, 3.331, -1.178], [-11.539, 6.662, -1.178], [-5.77, 3.331, -1.178], [-7.693, 6.662, -1.178], [-1.923, 3.331, 1.178], [-3.846, 6.662, 1.178], [-13.462, 3.331, 1.178], [0.0, 6.662, 1.178], [-9.616, 3.331, 1.178], [-11.539, 6.662, 1.178], [-5.77, 3.331, 1.178], [-7.693, 6.662, 1.178], [0.0, 4.442, 1.963], [-1.923, 1.11, 1.963], [-11.539, 4.442, 1.963], [-13.462, 1.11, 1.963], [-7.693, 4.442, 1.963], [-9.616, 1.11, 1.963], [-3.846, 4.442, 1.963], [-5.77, 1.11, 1.963], [0.0, 4.442, 4.318], [-1.923, 1.11, 4.318], [-11.539, 4.442, 4.318], [-13.462, 1.11, 4.318], [-7.693, 4.442, 4.318], [-9.616, 1.11, 4.318], [-3.846, 4.442, 4.318], [-5.77, 1.11, 4.318], [-13.462, 5.552, 5.104], [0.0, 2.221, 5.104], [-9.616, 5.552, 5.104], [-11.539, 2.221, 5.104], [-5.77, 5.552, 5.104], [-7.693, 2.221, 5.104], [-1.923, 5.552, 5.104], [-3.846, 2.221, 5.104], [-9.638, 5.531, 7.396], [-5.739, 5.509, 7.437], [-7.746, 2.224, 7.442], [-11.496, 2.268, 7.447], [-3.867, 2.211, 7.475], [-1.916, 5.547, 7.478], [-15.373, 2.217, 7.483], [-13.409, 5.548, 7.529], [-7.69, 6.624, 8.029], [-15.352, 6.653, 8.251], [-11.466, 0.046, 8.287], [-3.852, 6.606, 8.314], [-1.933, 3.334, 8.344], [-5.901, 3.34, 8.376], [-13.433, 3.301, 8.372], [-9.58, 3.394, 8.41], [-3.968, 2.062, 10.026], [-11.358, 2.157, 10.048], [-7.93, 6.136, 10.263], [-7.074, 3.804, 10.441], [-10.443, 6.505, 10.534], [-2.528, 4.07, 10.559], [-15.109, 0.146, 10.576], [-13.949, 2.349, 10.62], [-12.217, 4.543, 10.712], [-3.649, 6.25, 10.729], [-8.804, 1.801, 10.91], [-6.361, 1.26, 10.993], [-9.655, 4.176, 11.09], [-1.928, 1.219, 11.224], [-0.265, 3.53, 11.69], [-12.613, 0.694, 11.762], [-5.087, 3.398, 11.86], [-6.382, 5.55, 12.268], [-1.402, 5.612, 12.286], [-13.973, 5.346, 12.401], [-4.635, 1.078, 12.808], [-12.501, 3.034, 12.831], [-11.34, 5.396, 12.935], [-10.243, 1.286, 12.977], [-15.174, 1.341, 12.956], [-7.539, 2.805, 13.004], [-3.836, 5.288, 12.999], [-2.499, 2.966, 12.97], [-8.82, 5.464, 13.092], [-15.293, 3.77, 14.145], [-10.092, 3.704, 14.2], [-12.702, 0.462, 14.202], [-2.434, 0.436, 14.239], [-7.555, 0.443, 14.278], [-5.083, 3.652, 14.28], [-15.268, 6.255, 14.99], [-5.072, 6.249, 15.078], [-12.715, 4.578, 15.068], [-2.425, 4.57, 15.102], [-7.544, 4.528, 15.174], [-10.138, 6.305, 15.191], [-1.167, 2.055, 15.86], [-6.297, 2.053, 15.939], [-11.417, 2.124, 15.905], [-3.728, 2.09, 15.951], [-8.871, 2.105, 15.939], [-13.982, 2.086, 15.818], [-5.011, 4.604, 16.954], [-10.149, 4.601, 16.944], [-15.271, 4.603, 16.879], [-2.448, 6.223, 16.918], [-7.567, 6.225, 16.987], [-12.724, 6.232, 16.901], [-2.442, 3.745, 17.798], [-7.572, 3.742, 17.84], [-12.717, 3.745, 17.787], [-5.002, 0.425, 17.822], [-10.15, 0.427, 17.826], [-15.266, 0.418, 17.765], [-5.009, 2.896, 18.696], [-10.145, 2.892, 18.688], [-15.272, 2.876, 18.642], [-2.444, 1.282, 18.67], [-7.572, 1.277, 18.71], [-12.709, 1.275, 18.651], [-1.163, 5.408, 19.612], [-6.278, 5.426, 19.656], [-11.438, 5.399, 19.625], [-3.716, 5.43, 19.646], [-8.856, 5.411, 19.635], [-13.998, 5.401, 19.611], [-5.001, 1.302, 20.592], [-10.152, 1.271, 20.554], [-15.279, 1.262, 20.54], [-2.444, 2.902, 20.569], [-7.565, 2.896, 20.586], [-12.726, 2.863, 20.559], [-2.451, 0.436, 21.445], [-7.566, 0.434, 21.482], [-12.718, 0.379, 21.427], [-5.006, 3.781, 21.473], [-10.14, 3.718, 21.473], [-15.27, 3.726, 21.45], [-5.012, 6.266, 22.38], [-10.127, 6.165, 22.267], [-15.281, 6.172, 22.318], [-2.434, 4.623, 22.355], [-7.56, 4.636, 22.31], [-12.718, 4.536, 22.352], [-1.173, 2.091, 23.267], [-6.245, 2.129, 23.374], [-11.47, 2.029, 23.243], [-3.712, 2.167, 23.308], [-8.826, 2.062, 23.272], [-14.047, 2.013, 23.285]]}, "structure_relaxed_in_r2scan": {"lattice_angstrom": [[0.0, 6.662, 0.0], [-15.386, 0.0, 0.0], [6.998, -1.955, 39.272]], "species": ["Ti", "Ti", "Ti", "Ti", "Ti", "Ti", "Pt", "Pt", "Pt", "Pt", "Pt", "Pt", "Ti", "Ti", "Ti", "Ti", "Ti", "Ti", "Si", "Ti", "Ti", "Ti", "Ti", "Ti", "Si", "Si", "Si", "Si", "Si", "Si", "Si", "Si", "Si", "Si", "Si", "Si", "Si", "Si", "Si", "Ti", "Ti", "Si", "Si", "Si", "Si", "Si", "Si", "Si", "Si", "Si", "Si", "Si", "Si", "Si", "Si", "Si", "Si", "Si", "Si", "Si", "Si", "Si", "Si", "Si", "Si", "Si", "Si", "Si", "Si", "Si", "Si", "Si", "Si", "Si", "Si", "Si", "Si", "Si", "Si", "Si", "Si", "Si", "Si", "Si", "Si", "Si", "Si", "Si", "Si", "Si", "Si", "Si", "Si", "Si", "Si", "Si", "Si", "Si", "Si", "Si", "Si", "Si", "Si", "Si", "Si", "Si", "Si", "Si", "Si", "Si", "Si", "Si", "Si", "Si", "Si", "Si", "Si", "Si", "Si", "Si", "Si", "Si", "Si", "Si", "Si", "Si", "Si", "Si", "Si", "Si", "Si", "Si", "Si", "Si", "Si", "Si", "Si", "Ti", "Ti", "Si", "Si", "Si", "Si", "Si", "Si", "Si", "Si", "Si", "Si", "Ti", "Si", "Si", "Si", "Si", "Ti", "Ti", "Ti", "Ti", "Ti", "Si", "Ti", "Ti", "Ti", "Si", "Ti", "Si", "Pt", "Pt", "Pt", "Pt", "Pt", "Pt", "Ti", "Ti", "Ti", "Ti", "Ti", "Ti", "Ti", "Ti", "Ti", "Ti", "Ti", "Ti", "Ti", "Ti", "Ti", "Ti", "Ti", "Ti", "Pt", "Pt", "Pt", "Pt", "Pt", "Pt", "Ti", "Ti", "Ti", "Ti", "Ti", "Ti", "Ti", "Ti", "Ti", "Ti", "Ti", "Ti", "Ti", "Ti", "Ti", "Ti", "Ti", "Ti", "Pt", "Pt", "Pt", "Pt", "Pt", "Pt", "Ti", "Ti", "Ti", "Ti", "Ti", "Ti", "Ti", "Ti", "Ti", "Ti", "Ti", "Ti"], "cartesian_positions_angstrom": [[-9.423, 1.651, -15.164], [-4.331, 1.448, -15.184], [-11.96, 0.023, -15.014], [-14.567, 1.633, -14.943], [-6.855, 6.492, -14.958], [-1.675, 6.346, -14.966], [-1.864, 2.247, -14.531], [-14.413, 5.76, -14.416], [-9.358, 5.823, -14.229], [-6.963, 2.355, -14.274], [-4.34, 5.643, -14.252], [-11.922, 2.516, -14.188], [-4.53, 3.101, -13.4], [-9.461, 3.466, -13.188], [-11.868, 5.206, -12.924], [-2.092, 4.272, -12.946], [-14.19, 3.633, -12.878], [-6.865, 4.806, -12.658], [-0.51, 1.759, -12.574], [-2.853, 0.595, -12.544], [-10.108, 0.914, -12.4], [-5.69, 0.747, -12.343], [-13.287, 0.909, -12.35], [-0.288, 5.982, -12.16], [-7.657, 2.281, -11.898], [-4.428, 5.177, -11.862], [-11.715, 2.949, -11.801], [-9.667, 5.241, -11.435], [-3.275, 2.843, -11.105], [-13.527, 5.201, -10.87], [-7.84, 0.029, -10.965], [-0.583, 3.533, -10.894], [-5.629, 3.072, -10.821], [-11.604, 6.593, -10.595], [-2.287, 5.4, -10.603], [-9.623, 2.519, -10.518], [-13.703, 2.668, -10.435], [-4.211, 0.54, -10.391], [-14.695, 0.475, -10.209], [-7.816, 4.247, -10.089], [-1.734, 1.187, -9.937], [-1.94, 3.592, -8.622], [-7.689, 6.69, -8.47], [-5.768, 3.343, -8.372], [-9.661, 3.278, -8.265], [-11.506, 6.656, -8.251], [-13.465, 3.351, -8.212], [-3.802, 0.086, -8.154], [-15.328, 0.079, -8.012], [-3.854, 4.467, -7.5], [-7.706, 4.466, -7.492], [-5.798, 1.139, -7.483], [-9.567, 1.064, -7.469], [-11.533, 4.446, -7.47], [-0.046, 4.447, -7.47], [-1.868, 1.338, -7.411], [-13.375, 1.153, -7.384], [-5.77, 1.11, -5.104], [-7.693, 4.442, -5.104], [-1.923, 1.11, -5.104], [-3.846, 4.442, -5.104], [-13.462, 1.11, -5.104], [0.0, 4.442, -5.104], [-9.616, 1.11, -5.104], [-11.539, 4.442, -5.104], [-3.846, 2.221, -4.318], [-5.77, 5.552, -4.318], [0.0, 2.221, -4.318], [-1.923, 5.552, -4.318], [-11.539, 2.221, -4.318], [-13.462, 5.552, -4.318], [-7.693, 2.221, -4.318], [-9.616, 5.552, -4.318], [-3.846, 2.221, -1.963], [-5.77, 5.552, -1.963], [0.0, 2.221, -1.963], [-1.923, 5.552, -1.963], [-11.539, 2.221, -1.963], [-13.462, 5.552, -1.963], [-7.693, 2.221, -1.963], [-9.616, 5.552, -1.963], [-1.923, 3.331, -1.178], [-3.846, 0.0, -1.178], [-13.462, 3.331, -1.178], [0.0, 6.662, -1.178], [-9.616, 3.331, -1.178], [-11.539, 6.662, -1.178], [-5.77, 3.331, -1.178], [-7.693, 6.662, -1.178], [-1.923, 3.331, 1.178], [-3.846, 6.662, 1.178], [-13.462, 3.331, 1.178], [0.0, 6.662, 1.178], [-9.616, 3.331, 1.178], [-11.539, 6.662, 1.178], [-5.77, 3.331, 1.178], [-7.693, 6.662, 1.178], [0.0, 4.442, 1.963], [-1.923, 1.11, 1.963], [-11.539, 4.442, 1.963], [-13.462, 1.11, 1.963], [-7.693, 4.442, 1.963], [-9.616, 1.11, 1.963], [-3.846, 4.442, 1.963], [-5.77, 1.11, 1.963], [0.0, 4.442, 4.318], [-1.923, 1.11, 4.318], [-11.539, 4.442, 4.318], [-13.462, 1.11, 4.318], [-7.693, 4.442, 4.318], [-9.616, 1.11, 4.318], [-3.846, 4.442, 4.318], [-5.77, 1.11, 4.318], [-13.462, 5.552, 5.104], [0.0, 2.221, 5.104], [-9.616, 5.552, 5.104], [-11.539, 2.221, 5.104], [-5.77, 5.552, 5.104], [-7.693, 2.221, 5.104], [-1.923, 5.552, 5.104], [-3.846, 2.221, 5.104], [-9.651, 5.504, 7.405], [-5.75, 5.471, 7.44], [-7.745, 2.204, 7.449], [-11.485, 2.251, 7.444], [-3.87, 2.212, 7.472], [-1.93, 5.522, 7.478], [-15.382, 2.212, 7.478], [-13.423, 5.542, 7.531], [-7.692, 6.596, 8.031], [-15.377, 6.65, 8.258], [-11.478, 0.026, 8.297], [-3.867, 6.589, 8.294], [-1.933, 3.3, 8.351], [-5.928, 3.307, 8.442], [-13.434, 3.287, 8.368], [-9.555, 3.378, 8.447], [-3.951, 2.054, 10.009], [-11.374, 2.16, 10.029], [-7.954, 6.134, 10.264], [-7.149, 3.856, 10.454], [-10.426, 6.507, 10.572], [-2.537, 4.049, 10.574], [-15.094, 0.114, 10.584], [-13.973, 2.348, 10.59], [-12.273, 4.495, 10.688], [-3.613, 6.248, 10.704], [-8.816, 1.769, 10.908], [-6.39, 1.241, 10.948], [-9.697, 4.144, 11.096], [-1.928, 1.248, 11.278], [-0.246, 3.52, 11.679], [-12.612, 0.736, 11.745], [-5.063, 3.403, 11.82], [-6.366, 5.543, 12.233], [-1.411, 5.6, 12.277], [-13.946, 5.379, 12.389], [-4.625, 1.091, 12.775], [-12.523, 3.027, 12.866], [-11.314, 5.416, 12.888], [-10.212, 1.317, 12.998], [-15.134, 1.316, 12.916], [-7.51, 2.8, 12.984], [-3.827, 5.301, 12.968], [-2.448, 2.989, 13.03], [-8.805, 5.545, 13.031], [-15.26, 3.781, 14.125], [-10.061, 3.734, 14.14], [-12.671, 0.462, 14.203], [-2.405, 0.46, 14.212], [-7.497, 0.437, 14.322], [-5.053, 3.676, 14.264], [-15.252, 6.259, 14.946], [-5.087, 6.283, 15.032], [-12.71, 4.598, 15.029], [-2.401, 4.589, 15.091], [-7.526, 4.529, 15.106], [-10.098, 6.331, 15.183], [-1.151, 2.072, 15.872], [-6.28, 2.098, 15.982], [-11.379, 2.156, 15.884], [-3.711, 2.116, 15.972], [-8.844, 2.114, 15.935], [-13.967, 2.106, 15.803], [-4.998, 4.619, 16.938], [-10.119, 4.594, 16.895], [-15.248, 4.622, 16.856], [-2.433, 6.239, 16.87], [-7.552, 6.243, 16.952], [-12.704, 6.262, 16.872], [-2.423, 3.758, 17.784], [-7.557, 3.752, 17.815], [-12.692, 3.756, 17.742], [-4.988, 0.441, 17.795], [-10.128, 0.442, 17.792], [-15.256, 0.442, 17.735], [-4.981, 2.93, 18.693], [-10.124, 2.914, 18.663], [-15.26, 2.918, 18.627], [-2.425, 1.286, 18.631], [-7.555, 1.274, 18.698], [-12.696, 1.282, 18.622], [-1.146, 5.44, 19.58], [-6.263, 5.427, 19.629], [-11.42, 5.422, 19.583], [-3.69, 5.453, 19.607], [-8.842, 5.418, 19.618], [-13.985, 5.419, 19.568], [-4.971, 1.303, 20.565], [-10.141, 1.258, 20.517], [-15.266, 1.284, 20.504], [-2.42, 2.94, 20.549], [-7.546, 2.912, 20.556], [-12.704, 2.893, 20.53], [-2.429, 0.466, 21.406], [-7.548, 0.435, 21.458], [-12.719, 0.399, 21.377], [-4.972, 3.791, 21.449], [-10.129, 3.721, 21.441], [-15.254, 3.757, 21.423], [-4.986, 6.278, 22.359], [-10.128, 6.17, 22.236], [-15.253, 6.208, 22.295], [-2.418, 4.65, 22.336], [-7.537, 4.64, 22.285], [-12.713, 4.556, 22.324], [-1.158, 2.128, 23.234], [-6.21, 2.106, 23.3], [-11.461, 2.045, 23.219], [-3.68, 2.187, 23.266], [-8.82, 2.067, 23.209], [-14.05, 2.048, 23.237]]}}], "notes_on_the_results": {"notes": ["in its cell the two crystals have mixed, so the interface isn't abrupt: the barrier there is that of the mixed layer found, and not of the contact's own crystal and face, and the interface energy includes the heat of that reaction, as far as this thin cell and short search let it go", "the search could add or remove atoms at the chemical potentials given, as if from a reservoir, and the interface energy includes what that gained; had the two crystals been their only source, with pure elements left over, the same cells would give 0.38 J/m², or less if those elements reacted in turn"]}, "run_times": ["structure search with the learned potential PET-MAD, 2 runs (81 to 232 atoms): 427 to 943 s each on 16 vCPUs (AMD EPYC).", "r²SCAN relaxation in our DFT code (232 atoms): 627 s on 16 vCPUs (AMD EPYC).", "r²SCAN single point in our DFT code (232 atoms): 878 s on 60 vCPUs (Intel Xeon)."]}